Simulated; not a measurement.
{"material": "amorphous SiO₂/largely crystalline HfO₂ with an oxide layer of 75% Sn and 25% Ga", "family": "dipole layers between amorphous silica and largely crystalline hafnia", "design": {"dopant": "Sn", "codopant": "Ga", "share": 25}, "added_cations_1e14_per_cm2": {"Ga": 1.81, "Sn": 5.44}, "method": "Learned potentials made this structure. NEP89 quenched the two films, and PET-MAD relaxed them, and then, with every mass set to 25 u, melted the middle of the stack at 5000 K, held it at 3200 K for 4.5 ps, cooled it to 1400 K in 9 ps and then to 100 K, and relaxed it. r²SCAN at 500 eV (PAW, Γ point, dipole correction) then relaxed it for up to 12 steps, towards 0.12 eV/Å. Atoms tagged 0 stayed where the potentials put them, and those tagged 2 moved as one body. The undoped stacks' and crystalline oxides' values were calculated beforehand in the DFT code, with the same PAW files. A threshold shift is the vacuum step of a blank, which is the same stack with a layer of HfO₂, less this stack's.", "check_against_measurements": "This method missed its check: for six elements, differences between mean shifts were 0.32 V off, where 0.25 was allowed and predicting no change gives 0.44. That supports a large change's direction, and not its size. The other quantities are unchecked. No measured shift was compared for Ga. No measured shift was compared for Sn.", "limits": "There is no silicon channel, gate metal or fixed charge, and the layer was put at the interface by hand. The potentials have no explicit long-range electrostatics. PET-MAD's energies favour large dipoles more than r²SCAN's do, so it probably exaggerates differences between layers. The slab's free faces can set its gap. The melt's height is fixed by an assumed volume for each oxide, which the added thickness mostly repeats.", "note": "This is one small glass. Its step scatters from glass to glass by 0.6 to 1.2 V, depending on the layer, so only the mean of many is a prediction. A state's shares are as the DFT code divides it among the atoms, and another division would give other shares.", "zero_of_the_shifts": "The blank only adds HfO₂ to HfO₂, which should shift nothing, yet its vacuum step lies 0.26 ± 0.05 V from that of the stack with no layer, for an unknown cause. So the zero of these shifts is unsure by about that much, and those from the blank were mostly more negative than the measured ones.", "threshold_shift_of_all_cells_V": {"mean": 0.114, "standard_error": 0.069, "cells": 120, "mean_from_the_stack_with_no_layer": 0.375}, "r2SCAN": {"vacuum_step_hafnia_less_silica_eV": -1.472, "slab_gap_eV": 3.204, "highest_filled_state_shares": {"Si": 0.0, "O": 0.95, "Hf": 0.04, "Ga": 0.0, "Sn": 0.0}, "lowest_empty_state_shares": {"Si": 0.03, "O": 0.59, "Hf": 0.05, "Ga": 0.05, "Sn": 0.28}, "threshold_shift_V": -0.44, "largest_force_left_eV_per_angstrom": 0.114, "dopants": {"Ga": {"effective_coordination_number": 3.92, "oxygen_bond_angstrom": 1.857, "share_of_its_oxygens_on_Si": 0.5, "share_of_its_oxygens_on_Hf": 0.25}, "Sn": {"effective_coordination_number": 5.25, "oxygen_bond_angstrom": 2.034, "share_of_its_oxygens_on_Si": 0.52, "share_of_its_oxygens_on_Hf": 0.44}}, "Si_O_Si_bridges": 39, "oxygens_on_one_Si": 18, "O_O_bonds": 0}, "structure_from_the_learned_potentials": {"cell_angstrom": [10.5, 10.5, 29.0], "elements": "Si Si O O O O Si Si O Si Si Si O O Si O O O O O Si Si Si O Si Si O O Si Si O Si O O O O O Si Si O O O O O O O O O O O Si O Si O O O Si O O O Si O O O O O O O O Si Si O O O O O O O O Hf Hf O Hf Hf O O Hf O O Hf Hf O O O Hf O O O O O O O Hf O O Hf Hf Hf Hf O O Hf Hf O O O Hf Hf O O O O O O Hf O O Hf Hf O O O O Hf O O Hf O O O Hf O Hf O O Ga Sn O Sn O O Sn O Sn O Ga O O O Sn O O O O O O Sn", "tags": "01010001011101111101010101100000111011110001101110110101101000011001101012222211222222211221121212121111111222211221222111212212121221111122111111111111111111111111111", "positions_angstrom": [[0.085, 1.847, 6.302], [1.044, 8.155, 9.298], [5.733, 1.923, 8.965], [0.583, 5.271, 11.65], [9.48, 2.924, 5.671], [9.494, 8.159, 6.242], [8.336, 3.964, 6.298], [1.649, 9.188, 12.065], [6.788, 7.422, 6.012], [3.04, 2.808, 11.479], [5.735, 1.053, 10.357], [3.313, 1.103, 14.026], [6.843, 3.628, 5.723], [3.376, 4.163, 14.896], [4.511, 9.066, 11.041], [3.457, 1.573, 12.462], [5.644, 8.832, 12.177], [9.079, 0.143, 11.795], [8.656, 5.58, 6.194], [9.413, 6.788, 13.645], [0.212, 9.227, 6.593], [0.156, 3.778, 11.31], [4.4, 2.756, 8.57], [9.744, 3.057, 12.467], [8.275, 7.118, 6.674], [8.853, 7.775, 9.655], [0.853, 8.174, 12.98], [4.267, 8.167, 5.231], [3.259, 9.254, 5.981], [3.869, 7.798, 8.349], [1.657, 8.867, 5.87], [5.261, 3.991, 5.984], [7.195, 3.268, 13.954], [8.257, 7.552, 11.168], [6.191, 9.11, 19.413], [4.216, 2.88, 5.359], [1.186, 9.17, 10.53], [3.742, 5.016, 13.562], [8.087, 7.027, 12.676], [3.647, 3.004, 9.983], [1.594, 2.156, 5.753], [10.28, 0.24, 6.106], [2.362, 7.375, 8.777], [4.663, 8.055, 9.756], [1.374, 0.138, 12.739], [8.092, 7.309, 8.294], [8.649, 1.525, 9.555], [1.426, 2.712, 11.288], [6.864, 10.417, 10.323], [3.715, 9.208, 7.552], [6.84, 4.823, 13.756], [8.952, 9.367, 9.503], [5.203, 6.975, 5.91], [7.504, 5.531, 12.472], [8.313, 3.641, 7.878], [4.418, 0.091, 10.451], [8.446, 0.131, 10.323], [0.012, 2.103, 7.904], [10.338, 7.113, 9.603], [4.516, 6.73, 7.35], [3.172, 1.799, 6.03], [5.078, 5.465, 5.284], [3.427, 1.845, 7.641], [1.636, 7.176, 16.08], [9.932, 3.758, 9.874], [3.462, 0.288, 5.474], [4.916, 3.97, 7.597], [4.804, 1.645, 14.607], [5.976, 2.023, 11.629], [9.313, 2.744, 8.772], [3.959, 4.017, 16.378], [0.502, 9.185, 8.212], [4.02, 7.76, 17.82], [4.301, 4.246, 21.956], [1.824, 2.491, 23.714], [4.633, 5.996, 23.768], [9.883, 2.488, 23.769], [1.825, 5.993, 23.715], [9.523, 5.712, 16.636], [1.095, 7.246, 19.638], [3.19, 9.492, 22.241], [7.073, 9.494, 23.713], [5.778, 7.742, 23.343], [0.527, 4.238, 23.344], [4.301, 0.744, 21.957], [1.773, 7.743, 21.755], [0.526, 7.739, 23.342], [6.156, 9.855, 16.117], [0.767, 0.55, 18.921], [0.529, 0.739, 23.344], [8.441, 9.492, 22.241], [4.615, 7.83, 15.396], [5.774, 1.186, 18.667], [9.553, 0.74, 21.956], [8.438, 3.661, 16.185], [7.024, 7.739, 21.756], [2.785, 4.61, 17.368], [1.824, 9.491, 23.714], [3.346, 9.451, 20.178], [7.075, 5.994, 23.715], [8.578, 0.211, 17.791], [5.987, 6.521, 19.04], [7.396, 0.639, 19.54], [7.672, 4.115, 17.833], [1.684, 8.579, 18.327], [4.66, 7.931, 19.722], [3.019, 4.36, 19.395], [3.19, 5.995, 22.241], [5.776, 0.742, 23.343], [4.632, 9.492, 23.768], [7.071, 2.491, 23.713], [5.549, 6.82, 16.912], [10.358, 9.642, 17.849], [9.884, 5.99, 23.766], [1.773, 4.242, 21.758], [7.278, 7.823, 13.941], [8.44, 2.489, 22.242], [8.441, 5.99, 22.241], [4.63, 2.495, 23.769], [8.507, 9.492, 20.172], [2.91, 2.438, 19.994], [4.948, 4.169, 19.333], [9.551, 4.238, 21.957], [7.93, 2.522, 20.091], [3.191, 2.494, 22.241], [7.023, 0.741, 21.757], [1.074, 5.499, 18.844], [5.776, 4.243, 23.344], [0.967, 5.349, 16.545], [7.021, 4.243, 21.758], [3.174, 6.299, 20.138], [1.773, 0.744, 21.756], [9.552, 7.741, 21.954], [7.795, 7.72, 19.31], [9.83, 7.842, 18.788], [5.251, 4.943, 16.54], [6.909, 4.33, 19.615], [10.394, 3.062, 16.574], [4.302, 7.744, 21.954], [9.883, 9.489, 23.768], [2.663, 0.582, 19.228], [7.424, 7.469, 17.177], [2.801, 8.793, 16.384], [8.222, 5.919, 20.137], [9.648, 1.153, 14.769], [6.277, 1.781, 13.389], [0.942, 6.266, 13.301], [3.458, 4.141, 12.252], [8.637, 7.131, 15.552], [7.224, 1.932, 16.208], [5.319, 5.285, 13.68], [5.264, 1.072, 16.767], [2.029, 1.824, 14.679], [10.277, 1.227, 12.851], [1.099, 10.254, 16.346], [0.693, 1.538, 15.859], [2.921, 6.364, 13.441], [7.035, 0.152, 13.867], [9.274, 8.998, 15.908], [8.056, 0.131, 15.709], [3.55, 0.007, 17.461], [7.532, 5.36, 15.159], [3.2, 8.819, 11.943], [0.716, 4.893, 14.667], [3.552, 10.01, 14.505], [4.033, 2.561, 16.996], [5.561, 9.116, 14.134]]}, "structure_after_r2SCAN": {"cell_angstrom": [10.5, 10.5, 29.0], "elements": "Si Si O O O O Si Si O Si Si Si O O Si O O O O O Si Si Si O Si Si O O Si Si O Si O O O O O Si Si O O O O O O O O O O O Si O Si O O O Si O O O Si O O O O O O O O Si Si O O O O O O O O Hf Hf O Hf Hf O O Hf O O Hf Hf O O O Hf O O O O O O O Hf O O Hf Hf Hf Hf O O Hf Hf O O O Hf Hf O O O O O O Hf O O Hf Hf O O O O Hf O O Hf O O O Hf O Hf O O Ga Sn O Sn O O Sn O Sn O Ga O O O Sn O O O O O O Sn", "tags": "01010001011101111101010101100000111011110001101110110101101000011001101012222211222222211221121212121111111222211221222111212212121221111122111111111111111111111111111", "positions_angstrom": [[0.085, 1.847, 6.302], [1.026, 8.126, 9.283], [5.733, 1.923, 8.965], [0.557, 5.328, 11.638], [9.48, 2.924, 5.671], [9.494, 8.159, 6.242], [8.336, 3.964, 6.298], [1.64, 9.211, 12.08], [6.788, 7.422, 6.012], [3.025, 2.842, 11.447], [5.74, 1.05, 10.343], [3.31, 1.13, 13.979], [6.843, 3.628, 5.723], [3.385, 4.164, 14.794], [4.504, 9.073, 11.01], [3.458, 1.616, 12.427], [5.634, 8.817, 12.138], [9.074, 0.138, 11.778], [8.656, 5.58, 6.194], [9.427, 6.841, 13.588], [0.212, 9.227, 6.593], [0.141, 3.831, 11.298], [4.4, 2.756, 8.57], [9.718, 3.092, 12.441], [8.275, 7.118, 6.674], [8.854, 7.788, 9.632], [0.946, 8.258, 13.146], [4.267, 8.167, 5.231], [3.259, 9.254, 5.981], [3.869, 7.798, 8.349], [1.657, 8.867, 5.87], [5.261, 3.991, 5.984], [7.2, 3.279, 13.913], [8.25, 7.592, 11.139], [6.161, 9.128, 19.326], [4.216, 2.88, 5.359], [1.097, 9.064, 10.579], [3.761, 5.046, 13.481], [8.091, 7.047, 12.632], [3.626, 3.006, 9.957], [1.594, 2.156, 5.753], [10.28, 0.24, 6.106], [2.362, 7.375, 8.777], [4.668, 8.053, 9.745], [1.363, 0.207, 12.638], [8.092, 7.309, 8.294], [8.644, 1.538, 9.566], [1.409, 2.766, 11.295], [6.862, 10.408, 10.31], [3.715, 9.208, 7.552], [6.852, 4.835, 13.686], [8.95, 9.38, 9.467], [5.203, 6.975, 5.91], [7.547, 5.536, 12.418], [8.313, 3.641, 7.878], [4.418, 0.1, 10.436], [8.441, 0.13, 10.303], [0.012, 2.103, 7.904], [10.316, 7.082, 9.551], [4.516, 6.73, 7.35], [3.172, 1.799, 6.03], [5.078, 5.465, 5.284], [3.427, 1.845, 7.641], [1.624, 7.16, 15.988], [9.936, 3.773, 9.858], [3.462, 0.288, 5.474], [4.916, 3.97, 7.597], [4.808, 1.655, 14.56], [5.988, 2.027, 11.604], [9.313, 2.744, 8.772], [3.933, 4.019, 16.287], [0.502, 9.185, 8.212], [4.009, 7.771, 17.717], [4.262, 4.25, 21.846], [1.785, 2.494, 23.604], [4.594, 5.999, 23.657], [9.844, 2.492, 23.658], [1.786, 5.997, 23.604], [9.507, 5.733, 16.566], [1.066, 7.255, 19.543], [3.151, 9.496, 22.13], [7.034, 9.498, 23.602], [5.739, 7.745, 23.232], [0.488, 4.242, 23.233], [4.262, 0.747, 21.847], [1.734, 7.747, 21.645], [0.487, 7.743, 23.232], [6.137, 9.866, 16.042], [0.764, 0.574, 18.772], [0.49, 0.743, 23.233], [8.402, 9.495, 22.13], [4.599, 7.828, 15.308], [5.75, 1.207, 18.58], [9.514, 0.744, 21.846], [8.412, 3.652, 16.082], [6.984, 7.743, 21.645], [2.759, 4.613, 17.272], [1.785, 9.495, 23.604], [3.298, 9.449, 20.067], [7.036, 5.998, 23.605], [8.566, 0.212, 17.701], [5.962, 6.533, 18.946], [7.372, 0.646, 19.441], [7.639, 4.12, 17.722], [1.66, 8.571, 18.219], [4.627, 7.944, 19.619], [2.997, 4.368, 19.298], [3.151, 5.999, 22.131], [5.737, 0.746, 23.233], [4.593, 9.496, 23.657], [7.032, 2.495, 23.602], [5.535, 6.818, 16.825], [10.348, 9.638, 17.741], [9.845, 5.993, 23.655], [1.734, 4.246, 21.647], [7.262, 7.82, 13.895], [8.401, 2.493, 22.132], [8.402, 5.994, 22.13], [4.591, 2.499, 23.659], [8.484, 9.501, 20.072], [2.893, 2.447, 19.9], [4.917, 4.19, 19.216], [9.512, 4.242, 21.847], [7.901, 2.53, 19.987], [3.152, 2.498, 22.13], [6.984, 0.745, 21.646], [1.046, 5.518, 18.75], [5.736, 4.247, 23.234], [0.936, 5.344, 16.473], [6.982, 4.247, 21.648], [3.144, 6.311, 20.028], [1.734, 0.748, 21.646], [9.513, 7.745, 21.843], [7.769, 7.73, 19.214], [9.804, 7.863, 18.703], [5.224, 4.947, 16.446], [6.885, 4.336, 19.502], [10.369, 3.072, 16.495], [4.263, 7.748, 21.844], [9.844, 9.493, 23.657], [2.644, 0.602, 19.132], [7.402, 7.495, 17.088], [2.775, 8.795, 16.282], [8.194, 5.924, 20.026], [9.627, 1.165, 14.71], [6.282, 1.785, 13.355], [0.963, 6.316, 13.285], [3.472, 4.19, 12.166], [8.627, 7.148, 15.484], [7.202, 1.932, 16.134], [5.339, 5.305, 13.59], [5.235, 1.078, 16.692], [2.025, 1.838, 14.639], [10.254, 1.262, 12.803], [1.088, 10.231, 16.228], [0.68, 1.538, 15.803], [2.944, 6.395, 13.38], [7.034, 0.146, 13.799], [9.254, 9.01, 15.838], [8.035, 0.138, 15.64], [3.529, 0.004, 17.375], [7.523, 5.38, 15.095], [3.187, 8.857, 11.902], [0.709, 4.894, 14.59], [3.543, 10.034, 14.433], [3.994, 2.564, 16.912], [5.553, 9.122, 14.078]]}, "run_times": ["melt and quench of 2 cells with the learned potential PET-MAD, 64 runs (167 atoms): 2,105 to 6,058 s each on 4 vCPUs (AMD EPYC, Intel Xeon).", "r²SCAN relaxation, 128 runs (167 atoms): 113 to 1,350 s each on 16 vCPUs (AMD EPYC, Intel Xeon).", "HSE06 single point, 4 runs (167 atoms): 551 to 1,048 s each on 16 vCPUs (Intel Xeon)."]}